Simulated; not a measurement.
{"formula": "GaTi4Se4S4", "space_group": "F-43m", "property": "relaxed structure and formation energy", "method": {"name": "r²SCAN", "program": "dft", "known_error": "On compounds other than oxides and halides in our tests, it missed measured formation enthalpies by 0.06 eV per atom and volumes by 1.6% on average. Its competing phases and elements may have used any of our builds. Put on one zero, their energies agreed within 0.13 meV per atom in nine of ten, but about one magnetic run in fifty ended in another state."}, "notes": ["A learned potential took the relaxation's first steps, and DFT finished it. No distortion of lower symmetry was looked for, except any that an order of spins or orbitals brings, so the crystal may be unstable against one.", "The hull is built from a list of measured and predicted phases of these elements, in the same method. Most of those were relaxed by a learned potential and then loosely by DFT, which in a few left the potential's cell as it was.", "In our tests the cohesive energies of 22 transition metals missed by 0.4 eV per atom on average, and a compound carries its elements' errors in proportion.", "Our list of phases has no other structure of this formula, so none was compared.", "Its gap is called direct or indirect in the zone of the magnetic cell, which is twice as large as the crystal's primitive cell and folds its bands.", "r²SCAN can choose the wrong magnetic order, or give one to a crystal that really has none."], "caution": "Some of these results are doubtful; see the notes after them.", "structure": {"cell": {"a": 10.363}, "sites": [["Ga", "4a", 0, 0, 0], ["Ti", "16e", 0.3925, 0.3925, 0.3925], ["Se", "16e", 0.134, 0.134, 0.134], ["S", "16e", 0.6208, 0.6208, 0.6208]], "relaxed_in": "r²SCAN", "before_relaxation": {"source": "a calculated one, made by putting other elements into a structure from the Materials Project or the Crystallography Open Database and relaxing it with the learned potential PET-OMat", "space_group": "F-43m", "cell": {"a": 10.407}, "sites": [["Ga", "4a", 0, 0, 0], ["Ti", "16e", 0.3938, 0.3938, 0.3938], ["Se", "16e", 0.1351, 0.1351, 0.1351], ["S", "16e", 0.6216, 0.6216, 0.6216]]}}, "values": {"formation_energy_eV_per_atom": -1.356, "energy_above_hull_meV_per_atom": 11, "cohesive_energy_eV_per_atom": 4.7, "band_gap_eV": 0.08, "gap_is_direct": false, "least_direct_gap_eV": 0.29, "density_g_per_cm3": 4.21, "volume_Å3_per_atom": 21.4, "magnetic_order": "antiferromagnetic", "kind_of_order_is_decided_in_this_method": true, "net_moment_μB_per_formula_unit": 0.0, "dimensions_of_bonding": 3, "is_polar": false, "nearest_neighbours_Å": {"Ti–S": 2.37, "Ga–Se": 2.4}, "neighbours": {"Ga": "4 Se at 2.40 Å [GaSe₄ tetrahedron]", "Ti": "3 S at 2.37 Å, 3 Se at 2.71 Å and 3 Ti at 3.15 Å [TiS₃Se₃ octahedron, angles 78 to 96°]", "Se": "1 Ga at 2.40 Å and 3 Ti at 2.71 Å", "S": "3 Ti at 2.37 Å"}, "lowest_mixture_of_other_formulas": [{"formula": "Ti2S3", "space_group": "Cc", "share_of_atoms": 0.513, "formation_energy_eV_per_atom": -1.641, "structure_is_by_analogy": true}, {"formula": "TiSe2", "space_group": "P-3m1", "share_of_atoms": 0.308, "formation_energy_eV_per_atom": -1.297, "structure_is_from": "the Materials Project"}, {"formula": "Ga7Se10", "space_group": "R32", "share_of_atoms": 0.145, "formation_energy_eV_per_atom": -0.703, "structure_is_by_analogy": true}, {"formula": "GaSe", "space_group": "P6_3/mmc", "share_of_atoms": 0.034, "formation_energy_eV_per_atom": -0.693, "structure_is_from": "the Materials Project"}], "energy_above_that_mixture_meV_per_atom": 11}, "notes_on_the_results": {"notes": ["Through its 4 Se, Ga shares corners with 12 Ti. Through its 3 Se and 3 S, Ti shares edges with 6 Ti, and corners with 3 Ga.", "The formation energy is relative to α-Ga, ω-Ti (lower in r²SCAN than its usual form), trigonal Se and orthorhombic S₈.", "Calculated moments can open a gap as narrow as this crystal's in one that is really a metal, as r²SCAN's do in TaSe₂, though a real gap may also be wider."]}, "run_times": {"relaxation_and_ground_state": ["The learned potential PET-MAD, first guess at the structure, which DFT may not use (13 atoms): 14 s on 4 vCPUs (AMD EPYC).", "r²SCAN single point, 6 runs (13 atoms): from 10 s (5×5×5 k-mesh, light settings) to 34 s (7×7×7 k-mesh, spin-polarised) on 4 vCPUs (AMD EPYC), summing to 1.9 min.", "r²SCAN single point, 4 runs (spin-polarised): from 12 s (26 atoms, 64 k-points, light settings) to 40 s (26 atoms, 216 k-points) on 16 vCPUs (AMD EPYC), summing to 79 s.", "r²SCAN relaxation (13 atoms, 5×5×5 k-mesh, spin-polarised, 5 steps): 14 s on 16 vCPUs (AMD EPYC).", "r²SCAN single point (13 atoms, 5×5×5 k-mesh, spin-polarised, light settings): 62 s on 4 vCPUs (AMD EPYC).", "r²SCAN single point (26 atoms, 64 k-points, spin-polarised, light settings): 31 s on 16 vCPUs (AMD EPYC).", "r²SCAN single point with band energies, 2 runs (26 atoms, 216 k-points, spin-polarised): 52 s (bands at 21 k-points) and 90 s (bands at 68 k-points) on 16 vCPUs (AMD EPYC).", "Together these used 83 vCPU-minutes."]}}